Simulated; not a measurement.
{"formula": "Sr3Mg2Cu2As4", "space_group": "P-3m1", "property": "point defect", "of": {"defect": "Zn on Cu's site"}, "method": {"name": "HSE06 supercell at one k-point, with the atoms held where r²SCAN left them after a search in PBEsol, and corrected for its size", "program": "VASP 6.6.1, with our DFT code for the band gap and the permittivities, and pydefect 0.10.1 for the correction"}, "notes": ["Charges from +1 to −1 were calculated, in a supercell of 77 atoms whose images lie 11.4 Å apart. There, at one mean-value k-point, away from Γ, VASP relaxed eleven defect structures with PBEsol, and then, with r²SCAN, the best at each charge that the defect held. A relaxation stops, often at its first step in the second functional, once it is predicted to gain under 4 meV more in the first or 8 meV in the second, and that gain is counted. One that runs out of steps may have up to 50 meV left. The size correction (after Kumagai and Oba) uses a static permittivity of 15.8 to 16.1 by axis.", "Only the nearest neighbours are listed, so longer bonds may be left out."], "caution": "Some of these results are doubtful; see the notes after them.", "structure": {"cell": {"a": 4.317, "c": 15.979}, "sites": [["Sr", "1a", 0, 0, 0], ["Sr", "2c", 0, 0, 0.265], ["Mg", "2d", "1/3", "2/3", 0.4405], ["Cu", "2d", "1/3", "2/3", 0.867], ["As", "2d", "1/3", "2/3", 0.1325], ["As", "2d", "1/3", "2/3", 0.6113]], "relaxed_in": "r²SCAN", "starting_structure": "a calculated one from the Alexandria database"}, "values": {"host_band_gap_eV": 1.0}, "ground_state": {"method": "r²SCAN", "program": "our DFT code", "energy_above_hull_meV_per_atom": 7, "magnetic_order": "none"}, "notes_on_the_results": {"notes": ["VASP then ran HSE06 on two of the defect's structures and on the perfect cell, with the atoms held. Those are the states that were stable in r²SCAN or might become so, and the hybrid hasn't tested any other charge. The valence-band top is the perfect cell's highest level, moved by r²SCAN's step from its k-point to the true top, and the gap of 1.0 eV is HSE06's by our DFT code.", "As the Fermi level rises through the gap, the defect's charge seems to go from +1 to −1. (+1/−1) isn't settled: at a charge of 0, the search for a trapped electron found only one that has at most a quarter of its orbital on any one atom, and whose depth this method can't give. Such a carrier can still be a small polaron that one atom shares with its neighbours. By r²SCAN or r²SCAN+rVV10, with the self-interaction taken out, most that we examined had over two thirds of their orbital on seven atoms. The charge of −1 may not be stable at all, since the state at a charge of 0 may lie lower.", "Counting from the valence-band top, the study from r²SCAN's energies, in the same gap, has (+1/−1) unsettled at 0.85 eV. Not all of that study's levels are settled.", "At a charge of +1, it has 3 As at 2.52 Å, where Cu had 3 As at 2.49 Å. At a charge of −1, it has 3 As at 2.56 to 2.59 Å and 3 Sr at 3.05 Å, where Cu had 3 As at 2.49 Å, and lies 0.4 Å off the site.", "These further numbers aren't settled. By HSE06's own states, at +1 and −1, (+1/−1) lies 0.05 eV below the conduction-band bottom.", "The remaining notes are on the crystal's structure and ground state.", "At its size, the gap in r²SCAN is typically 20 to 40% too narrow, by our tests, and can be under half the real one."], "on_the_method": {"known_error": "Twenty donors' levels were 0.13 eV from measured ones on average, but the eight deeper than 0.1 eV were 0.3 off and the worst 1.2."}}, "run_times": {"this_property": ["Our DFT code, r²SCAN single point (11 atoms, 54 k-points): 9 s on 4 vCPUs (AMD EPYC).", "Our DFT code, HSE06 single point with band energies, 2 runs (11 atoms, 98 k-points, bands at 1 k-point): 71 to 73 s each on 16 vCPUs (AMD EPYC).", "Our DFT code, r²SCAN single point with band energies (11 atoms, 98 k-points, bands at 4 k-points): 9 s on 4 vCPUs (AMD EPYC).", "Our DFT code, r²SCAN DFPT Γ-point phonons, permittivity and Born charges with their ground state (11 atoms, 98 k-points, 242-point k-mesh for the density and further k-points of its own for the field's response): 2.4 min on 16 vCPUs (AMD EPYC).", "pydefect, finite-size charge corrections, 19 runs: 2 to 4 s each on 4 vCPUs, summing to 50 s.", "Its runs, timed or not, include those on the perfect crystal, and the semilocal search for the defect's structures."]}}